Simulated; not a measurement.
{"formula": "Mg6TiO8", "space_group": "Fm-3m", "property": "point defect", "of": {"defect": "Mg on Ti's site"}, "method": {"name": "r²SCAN supercell at one k-point, searched from several starting structures in PBEsol, relaxed in VASP, given its energies by single points in our DFT code, corrected for its size, and set against HSE06's band edges", "program": "VASP 6.6.1 for the supercells' structures, with our DFT code for their energies, our DFT code for the band edges and the permittivity, and pydefect 0.10.1 for the correction", "known_error": "This sort of defect wasn't checked systematically, but donors' levels deeper than 0.1 eV were 0.4 eV from measured ones on average, and anion vacancies' 0.6 eV, and localised holes were up to 0.8 eV too deep; formation energies were 0.5 eV off for Schottky and Frenkel pairs, nearly all in halides, and a like calculation of neutral oxygen vacancies was 0.8 eV off. All those tests but the oxygen vacancies' had VASP's energies for the supercells, and not our DFT code's. The cells weren't relaxed again in our DFT code, which would usually change the energies only slightly. A capture's relaxation and emission peak are more sensitive to that."}, "notes": ["Charges from 0 to −2 were calculated, in a supercell of 90 atoms whose images lie 10.3 Å apart. There, at one mean-value k-point, away from Γ, VASP relaxed eleven defect structures with PBEsol, and then, with r²SCAN, the best at each charge that the defect held. A relaxation stops, often at its first step in the second functional, once it is predicted to gain under 4 meV more in the first or 8 meV in the second, and that gain is counted. One that runs out of steps may have up to 50 meV left. The size correction (after Kumagai and Oba) uses a static permittivity of 11.9.", "Only the nearest neighbours are listed, so longer bonds may be left out. In such a compound of Ti, HSE06's gap may be too wide as well as too narrow, and the levels' depths err with it. The edges' error also passes into the formation energies of charged states, and of those with a shallow or localised carrier.", "The remaining notes are on the crystal's structure and ground state.", "In a wide-gap oxide of Ti, V, Nb, Ta, Mo or W, the gap in r²SCAN is typically 0 to 15% below the measured edge of absorption, by our tests."], "caution": "Some of these results are doubtful; see the notes after them.", "values": {"host_band_gap_eV": 5.47, "stable_charges": [0, -1, -2], "further_charges_may_be_stable": true, "transition_levels": [{"charges": "0/-1", "above_valence_band_eV": null, "below_conduction_band_eV": null}, {"charges": "-1/-2", "above_valence_band_eV": 2.32, "below_conduction_band_eV": 3.15, "kind": "hole localised at the defect"}], "formation_energy_with_fermi_level_at_valence_band_top_eV": {"0": null, "-1": 4.75, "-2": 7.07}, "formation_energy_with_fermi_level_in_mid_gap_eV": 1.6, "growth_for_these_energies": {"favours_the_defect": "most", "chemical_potentials_from_elements_at_0_K_eV": {"Mg": -4.85, "Ti": -8.06}, "in_equilibrium_with": ["the phases into which the crystal would decompose, in its place", "O₂ gas at 1000 K and 1 bar", "solid MgO from the Materials Project", "solid MgTiO₃ from the Materials Project"]}, "opposite_growth": {"chemical_potentials_from_elements_at_0_K_eV": {"Mg": -1.3, "Ti": -0.96}, "in_equilibrium_with": ["the phases into which the crystal would decompose, in its place", "solid MgO from the Materials Project", "solid TiO from the Materials Project"], "adds_to_formation_energy_eV": 3.55}, "unpaired_electrons": {"-1": 1, "-2": 0}, "capture_of_a_carrier": {"charge_before": -1, "captures": "electron", "zero_phonon_line_eV": 3.15, "relaxation_energy_eV": 1.17, "mean_phonon_energy_meV": 66, "huang_rhys_factor": 17.7, "classical_barrier_to_nonradiative_capture_eV": 0.83, "emission_peak_if_radiative_eV": 1.98, "emission_width_at_300_K_eV": 0.71}}, "structure": {"cell": {"a": 8.427}, "sites": [["Mg", "24d", 0, 0.25, 0.25], ["Ti", "4a", 0, 0, 0], ["O", "8c", 0.25, 0.25, 0.25], ["O", "24e", 0.2319, 0, 0]], "relaxed_in": "r²SCAN", "starting_structure": "a calculated one, made by putting other elements into a structure from the Materials Project or the Crystallography Open Database and relaxing it with the learned potential PET-OMat"}, "ground_state": {"method": "r²SCAN", "program": "our DFT code", "energy_above_hull_meV_per_atom": 32, "magnetic_order": "none"}, "notes_on_the_results": {"notes": ["Aligned by the mean electrostatic potential, HSE06's valence-band top lies 0.80 eV below r²SCAN's, and its conduction-band bottom 0.55 eV above r²SCAN's, whose gap is 4.12 eV with the supercell's settings. Unless it is said below, a deep level stays put while those edges move, so its depth changes by that edge's shift.", "The formation energies and levels are from single points in our DFT code with r²SCAN, at the same k-point, on the structures that VASP relaxed: the perfect cell's and the defect's at charges of 0, −1 and −2, and also as the trapped hole distorts it. The elements' energies are our DFT code's too, as the chemical potentials are. The structures, the spins, the orbitals that decide which states count, the band masses and the relaxation that follows a capture are VASP's. So are r²SCAN's own gap and band edges above, and the energy by which the perfect crystal traps a carrier, which therefore compares only roughly with the energies here.", "The level (0/−1) isn't given: a further hole may well be held like the one before it, but this method can't show how deeply. At the level (−1/−2) the hole is localised on a single O (one with 5 Mg neighbours). Its energy is taken from the orbital that it empties, in the distorted cell with that orbital filled, since r²SCAN would spread it out, and moves with the valence-band top from r²SCAN to HSE06. It isn't known whether the defect can turn positive.", "At a charge of −2, it has 6 O at 2.05 Å, where Ti had 6 O at 1.95 Å. At a charge of −1 the defect has the localised hole. 78% of its orbital is on one O. The O's 5 bonds to Mg, of 2.06 Å, lengthen by between 0.10 and 0.16 Å.", "At a charge of 0 it or the atoms near it can rearrange, but the best such structure that was found misses being stable by 0.42 eV where it comes nearest: it has 6 O at 1.93 to 2.05 Å, where Ti had 6 O at 1.95 Å, and lies 0.3 Å off the site.", "These energies put the crystal 32 meV per atom above its competing phases of other formulas, so it is taken as level with them, which narrows the chemical potentials' range or fixes them.", "At a charge of −1 the defect can capture an electron from the conduction-band bottom, which frees 3.15 eV. The atoms then move, by 1.4 amu^½ Å in mass-weighted distance, and give 1.17 eV to phonons, so the emission peaks at 1.98 eV. Of that relaxation, 0.41 eV is the correction for the cell's size, mostly for the ions' polarisation beyond it. The motion and its forces are only those within the cell. By the forces that set off that motion, the phonons' mean energy is 66 meV, and so the Huang–Rhys factor is 18. That makes the band 0.66 eV wide at half its height in the cold, and 0.71 eV at 300 K. The two states' parabolas cross 0.83 eV up, which is the classical barrier to capture without light. Any error in HSE06's gap passes into these energies. Stiff modes rule the phonons' mean energy, so the Huang–Rhys factor is a lower bound. The electron is taken from its band's edge, though by this method it first traps itself in this crystal, by 0.86 eV, which would lower the zero-phonon line by as much. In our tests in GaN, this method's emission peaks were 0.15 to 0.9 eV too low.", "These further numbers aren't settled. By r²SCAN's own states, at 0, −1 and −2, without the trapped one, (0/−1) lies 0.34 eV above the valence-band top.", "By this method a hole also traps itself in the perfect crystal, by 0.58 eV, so no more than the rest of its depth binds it to the defect.", "These numbers aren't settled, and are only for information. With the Fermi level at the valence-band top, the formation energy came out at 4.55 eV or less at a charge of 0. A bound isn't a run's energy, but that of the next charge with a weakly bound carrier added.", "O₂ is taken as no richer than at 1000 K and 1 bar, and all else is at 0 K. With the Fermi level less than 1.94 eV below the conduction-band bottom its energy is below zero, so it would form until it had pushed the Fermi level back."]}, "run_times": {"this_property": ["Our DFT code, r²SCAN single point, 6 runs: from 7 s (15 atoms, 4×4×4 k-mesh) to 49 s (90 atoms, 1 k-point, spin-polarised, charged cell) on 4 vCPUs, summing to 2.1 min.", "Our DFT code, HSE06 single point with band energies (15 atoms, 4×4×4 k-mesh, bands at 1 k-point): 16 s on 16 vCPUs (AMD EPYC).", "Our DFT code, r²SCAN single point with band energies, 2 runs (15 atoms, 5×5×5 k-mesh): 5 s (bands at 16 k-points) and 6 s (bands at 4 k-points) on 4 vCPUs.", "Our DFT code, r²SCAN DFPT Γ-point phonons, permittivity and Born charges with their ground state (15 atoms, 4×4×4 k-mesh, further k-points of its own for the field's response): 20 s on 16 vCPUs (AMD EPYC).", "pydefect, finite-size charge corrections, 16 runs: 2 to 5 s each on 4 vCPUs, summing to 45 s.", "Its runs, timed or not, include those on the perfect crystal, and any on an element, but not those behind its hull of competing phases."]}}